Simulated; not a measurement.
{"formula": "CsBi2CuS4", "space_group": "Cmc2_1", "property": "refractive index and optical absorption", "method": {"name": "r²SCAN+rVV10 by independent particles, moved to HSE06's gap, without excitons, local fields, phonons or spin–orbit coupling", "program": "dft", "known_error": "In our test on PbTe, whose gap spin–orbit coupling nearly closes, this method falsely made it a solar cell of 28% efficiency."}, "notes": ["If p, d or f levels of Bi form a band edge, spin–orbit coupling mixes them, which can brighten a weak or forbidden transition, though not one that parity forbids, and can shrink the spread between polarisations.", "The onsets share the error of HSE06's gap. In our tests on 56 compounds of Tl, Pb or Bi, HSE06 without spin–orbit coupling missed the measured gap by 0.5 eV on average, and was usually too wide.", "Coordinates of k are in the reciprocal axes of the conventional cell.", "The remaining notes are on the crystal's structure and ground state.", "The ground state's two gaps alone don't show whether spin–orbit coupling has inverted the bands.", "r²SCAN+rVV10 puts Cu's and Ag's filled d levels too high, so such a compound's gap is typically 0.6 to 1.1 eV too narrow, and can close.", "With spin–orbit coupling a gap in r²SCAN+rVV10 is usually too narrow, unless the bands are inverted, so it needn't be nearer the real one than the gap without."], "caution": "Some of these results are doubtful; see the notes after them.", "values": {"refractive_index_at_long_wavelengths": 3.19, "electronic_permittivity": 10.2, "refractive_index_at_589_nm": 4.03, "refractive_index_at_589_nm_by_polarisation": {"along a": 3.73, "along b": 3.76, "along c": 4.55}, "birefringence_at_long_wavelengths": 0.216, "birefringence_at_589_nm": 0.814, "abbe_number": null, "onset_of_direct_absorption_at_1_per_μm_eV": 1.33, "onset_above_band_gap_eV": 0.06, "onset_of_direct_absorption_at_10_per_μm_eV": 2.25, "direct_absorption_at_589_nm_per_μm": 6.1, "efficiency_of_an_ideal_solar_cell_0.5_μm_thick_by_direct_absorption_percent": 29.0}, "structure": {"cell": {"a": 4.054, "b": 14.155, "c": 14.423}, "sites": [["Cs", "4a", 0, 0.1038, 0], ["Bi", "4a", 0, 0.3591, 0.1984], ["Bi", "4a", 0, 0.3718, 0.8102], ["Cu", "4a", 0, 0.1603, 0.5063], ["S", "4a", 0, 0.0033, 0.7575], ["S", "4a", 0, 0.2568, 0.6395], ["S", "4a", 0, 0.258, 0.3571], ["S", "4a", 0, 0.4099, 0.9932]], "relaxed_in": "r²SCAN+rVV10", "starting_structure": "a measured one from the Crystallography Open Database"}, "ground_state": {"method": "r²SCAN+rVV10", "program": "dft", "energy_above_hull_meV_per_atom": 3, "magnetic_order": "none"}, "notes_on_the_results": {"notes": ["Spin–orbit coupling takes much of HSE06's gap, so this spectrum, which lacks it, may be far from the real one.", "Every transition is moved up by 0.57 eV, which makes the least direct gap 1.27 eV, as in HSE06. That is also its band gap.", "The transition across r²SCAN+rVV10's least direct gap, at a point near k = (0, 1, 0.44), is weak: its Kane energy 2|p|²/m is 0.27 eV, as a mean over polarisations (0.00 along a, 0.56 along b and 0.25 along c). Several states lie at each end, and the Kane energy is summed over those at one end. The first transition at that point whose mean Kane energy is 1 eV or more lies 0.86 eV higher.", "Some polarisation reaches 1 per μm at 1.28 eV, and at 1.42 eV all of them do, a spread of 0.14 eV. By axis, it is first reached at 1.42 eV along a, 1.28 eV along b and 1.37 eV along c.", "Up to 8 eV, the mean ε₂, smoothed, has peaks of 12 at 2.7 eV and 16 at 3.8 eV.", "Light of 589 nm lies above the direct gap, so the index there is the real part of a complex one, which we haven't tested and which can change fast with the wavelength. The mean index rises by 0.8962 from 656 to 486 nm, for an Abbe number of 3.4, which doesn't count, since the crystal absorbs at or near those wavelengths.", "Sunlight (AM1.5G) offers 36.9 mA/cm² above the band gap of 1.27 eV, of which a film 500 nm thick on a mirror, with no reflection at its front, absorbs 32.6. With only the radiative loss of a perfect absorber with that gap, a film's efficiency would be 29.0%.", "Spin–orbit coupling, which is left out, narrows the least direct gap by 0.62 eV, and may move the onsets by as much. The absorption at 589 nm could then be much stronger. A solar cell's efficiency could be far from this one."]}, "run_times": {"this_property": ["HSE06 single point with band energies (16 atoms, 40 k-points, bands at 4 k-points): 54 s on 32 vCPUs (AMD EPYC).", "r²SCAN+rVV10 single point with independent-particle optics, 2 runs (16 atoms, 80 k-points): 81 s (1 k-point for the optics, 25 empty bands) and 16 min (75 empty bands) on 4 vCPUs (AMD EPYC).", "Together these used 99 vCPU-minutes."]}}